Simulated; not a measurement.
{"formula": "TaNi4Al3", "space_group": "R-3m", "property": "plasma frequency and Fermi velocity", "method": {"name": "r²SCAN", "program": "The DFT code and BoltzTraP2 26.3.1", "known_error": "In our tests on 28 metals, its plasma frequencies missed the measured ones by 13% in the median and were mostly too high, most of all in the magnets Fe and FeSn, at 1.7 and 2.6 times the measured."}, "notes": ["BoltzTraP2 interpolated the bands from 12546 irreducible k-points. The sums over the Fermi surface are at 300 K, without spin–orbit coupling. The plasma frequency is Drude's, unscreened. All electrons are taken to have one mean free path λ, which isn't calculated. Correlations that make electrons heavier are left out."], "structure": {"cell": {"a": 4.117, "c": 20.427}, "sites": [["Ta", "3a", 0, 0, 0], ["Ni", "6c", 0, 0, 0.1249], ["Ni", "6c", 0, 0, 0.3777], ["Al", "3b", 0, 0, 0.5], ["Al", "6c", 0, 0, 0.2482]], "relaxed_in": "r²SCAN", "starting_structure": "a calculated one from the Alexandria database"}, "values": {"plasma_frequency_eV": 3.6, "rms_fermi_velocity_1e5_m_per_s": 3.39, "resistivity_times_mean_free_path_1e-16_ohm_m2": 14.4, "lowest_plasma_frequency_eV": 3.59, "highest_plasma_frequency_eV": 3.61, "resistivity_times_mean_free_path_along_best_axis_1e-16_ohm_m2": 14.2, "resistivity_times_mean_free_path_along_worst_axis_1e-16_ohm_m2": 14.5}, "ground_state": {"method": "r²SCAN", "program": "dft", "energy_above_hull_meV_per_atom": 46, "magnetic_order": "none"}, "notes_on_the_results": {"notes": ["The plasma frequency is 3.59 eV in the ab plane and 3.61 along c, with a root mean square of 3.60. On their own k-mesh, these sums have 0.54 states per eV and atom at the Fermi level.", "The resistivity times λ is 14.5 × 10⁻¹⁶ Ω m² in the ab plane and 14.2 along c, with a harmonic mean of 14.4."]}, "run_times": {"this_property": ["r²SCAN single point with band energies, 2 runs (8 atoms, 500 k-points): 14 s (bands at 98 k-points) and 18 s (bands at 213 k-points) on 4 vCPUs (AMD EPYC).", "r²SCAN single point with band energies, 19 runs (8 atoms, 500 k-points): from 8 s (bands at 320 k-points) to 27 s (bands at 1,394 k-points) on 16 vCPUs (AMD EPYC), summing to 4.9 min.", "BoltzTraP2, band interpolation and Boltzmann transport, 4 runs (8 atoms, 5 bands): from 4 s (98 irreducible k-points) to 14 s (1,513 irreducible k-points) on 4 vCPUs (Intel Xeon), summing to 26 s.", "BoltzTraP2, band interpolation and Boltzmann transport, 2 runs (8 atoms, 5 bands): 73 s (4,336 irreducible k-points) and 11 min (12,546 irreducible k-points) on 32 vCPUs (Intel Xeon).", "Together these used 8.1 vCPU-hours."]}}